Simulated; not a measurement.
{"formula": "C12H10Br3N2Sb", "space_group": "P-1", "property": "refractive index and optical absorption", "method": {"name": "r²SCAN+rVV10 by independent particles, moved to HSE06's gap, without excitons, local fields, phonons or spin–orbit coupling", "program": "dft", "known_error": "In our tests on 54 crystals with direct gaps over 1.2 eV, it missed the refractive index measured below the gap by 3% on average, while Abbe numbers were about a quarter too high, and absorption near the edge was often only half the measured."}, "notes": ["Local fields would lower the index and the absorption most for light polarised perpendicular to its chains. If p, d or f levels of Sb form a band edge, spin–orbit coupling mixes them, which can brighten a weak or forbidden transition, though not one that parity forbids, and can shrink the spread between polarisations.", "The onsets share the error of HSE06's gap. In our tests on 150 semiconductors to which it gave 1 to 4 eV, HSE06 missed the measured gap by 0.3 eV on average, and was up to about 1 eV too narrow in ionic ones.", "Coordinates of k are in the reciprocal axes of the conventional cell.", "The remaining notes are on the crystal's structure and ground state.", "The gap in r²SCAN+rVV10 is typically 20 to 30% too narrow, by our tests."], "values": {"refractive_index_at_long_wavelengths": 2.04, "electronic_permittivity": 4.17, "refractive_index_at_589_nm": 2.19, "refractive_index_at_589_nm_by_polarisation": {"at 38° from c": 1.93, "at 38° from a": 2.16, "at 23° from b": 2.44}, "birefringence_at_long_wavelengths": 0.371, "birefringence_at_589_nm": 0.516, "abbe_number": null, "onset_of_direct_absorption_at_1_per_μm_eV": 2.55, "onset_above_band_gap_eV": 0.09, "onset_of_direct_absorption_at_10_per_μm_eV": 3.25, "direct_absorption_at_589_nm_per_μm": 0, "efficiency_of_an_ideal_solar_cell_0.5_μm_thick_by_direct_absorption_percent": 9.8}, "structure": {"cell": {"a": 9.009, "b": 9.096, "c": 9.814, "alpha": 67.01, "beta": 80.75, "gamma": 76.36}, "sites": [["N", "2i", 0.13, 0.0819, 0.2173], ["N", "2i", 0.2356, 0.2642, 0.735], ["H", "2i", 0.0357, 0.7435, 0.732], ["H", "2i", 0.091, 0.3612, 0.8775], ["H", "2i", 0.1455, 0.4262, 0.2586], ["H", "2i", 0.2675, 0.5275, 0.8865], ["H", "2i", 0.3095, 0.9191, 0.1651], ["H", "2i", 0.3295, 0.4975, 0.3166], ["H", "2i", 0.3941, 0.1797, 0.5927], ["H", "2i", 0.4122, 0.667, 0.4061], ["H", "2i", 0.4275, 0.6829, 0.8514], ["H", "2i", 0.5077, 0.0777, 0.1473], ["C", "2i", 0.0856, 0.2219, 0.2412], ["C", "2i", 0.1881, 0.3154, 0.2363], ["C", "2i", 0.202, 0.3605, 0.8147], ["C", "2i", 0.2792, 0.0324, 0.1844], ["C", "2i", 0.3015, 0.4526, 0.8195], ["C", "2i", 0.3446, 0.265, 0.2039], ["C", "2i", 0.3713, 0.2579, 0.6566], ["C", "2i", 0.3882, 0.1209, 0.1749], ["C", "2i", 0.4395, 0.4671, 0.2602], ["C", "2i", 0.4454, 0.4448, 0.7401], ["C", "2i", 0.4612, 0.3529, 0.2001], ["C", "2i", 0.4783, 0.3442, 0.6572], ["Sb", "2i", 0.0495, 0.0812, 0.7701], ["Br", "2i", 0.0943, 0.682, 0.4459], ["Br", "2i", 0.1817, 0.7729, 0.0213], ["Br", "2i", 0.2364, 0.9584, 0.5936]], "relaxed_in": "r²SCAN+rVV10", "starting_structure": "a measured one from the Crystallography Open Database"}, "ground_state": {"method": "r²SCAN+rVV10", "program": "dft", "energy_above_hull_meV_per_atom": 221, "magnetic_order": "none"}, "notes_on_the_results": {"notes": ["Every transition is moved up by 0.65 eV, which makes the least direct gap 2.55 eV, as in HSE06. The band gap in HSE06 is 2.46 eV, and without phonons nothing is absorbed between the two.", "The transition across r²SCAN+rVV10's least direct gap, at the zone-boundary point k = (0, 0, 0.5), is forbidden or nearly so: its Kane energy 2|p|²/m is under 0.01 eV. The first transition at that point whose mean Kane energy is 1 eV or more lies 0.62 eV higher.", "Some polarisation reaches 1 per μm at 2.55 eV, and at 3.57 eV all of them do, a spread of 1.02 eV. The first polarisation lies at 30° from b and the last at 40° from c, 86° apart. In between, the strongest absorption falls back to 1.0 per μm, at 2.70 eV.", "Up to 10 eV, the mean ε₂, smoothed, has 5 peaks, of which the lowest in energy and the most prominent are 5.0 at 3.6 eV, 4.4 at 4.4 eV, 4.8 at 6.1 eV and 3.3 at 7.2 eV.", "The mean index rises by 0.2355 from 656 to 486 nm, for an Abbe number of 5.0, which doesn't count, since the crystal absorbs at or near those wavelengths.", "Sunlight (AM1.5G) offers 6.7 mA/cm² above the band gap of 2.46 eV, of which a film 500 nm thick on a mirror, with no reflection at its front, absorbs 4.9 by direct transitions. With only the radiative loss of a perfect absorber with that gap, a film's efficiency would be 9.8%."]}, "run_times": {"this_property": ["HSE06 single point with band energies (56 atoms, 12 k-points, bands at 6 k-points): 49 s on 32 vCPUs (AMD EPYC).", "r²SCAN+rVV10 single point with independent-particle optics, 2 runs (56 atoms, 3×3×3 k-mesh): 42 s (1 k-point for the optics, 77 empty bands) and 7.7 min (158 empty bands) on 16 vCPUs (AMD EPYC).", "Together these used 2.7 vCPU-hours."]}}